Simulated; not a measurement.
{"formula": "Co", "space_group": "P6_3/mmc", "property": "sound speeds, the Debye temperature, and rough estimates of the thermal conductivity", "method": {"name": "Christoffel's equation for sound, starting from the crystal as relaxed in optB88-vdW", "program": "VASP 6.6.1", "run_in": "optB88-vdW", "by_quantity": ["Debye temperature, longitudinal speed of sound, transverse speed of sound: optB88-vdW, from the elastic constants"], "in_general": "The elastic constants, from strained cells in the ground state's own method, give the speeds and the Debye temperature. Cahill's model gives the conductivity of a glass, and Slack's formula a rough one for the crystal, with no scattering calculated and the anharmonicity guessed from Poisson's ratio. In our test on 51 measured crystals, with r²SCAN's elastic constants, Slack's was typically off by a factor of 2.6, either way. The ground state's own program gives the stresses. Our own scripts fit the elastic constants to them, and apply the published formulas."}, "structure": {"cell": {"a": 2.488, "c": 4.018}, "sites": [["Co", "2c", "1/3", "2/3", 0.25]], "relaxed_in": "optB88-vdW", "starting_structure": "a measured one from the Crystallography Open Database"}, "values": {"longitudinal_sound_speed_of_a_polycrystal_in_km/s": 6.3, "shear_sound_speed_of_a_polycrystal_in_km/s": 3.4, "Debye_mean_of_the_sound_speeds_in_km/s": 3.78, "highest_sound_speed_in_any_direction_in_km/s": 6.74, "lowest_sound_speed_in_any_direction_in_km/s": 3.24, "acoustic_impedance_of_a_polycrystal_in_MRayl": 57.3, "Debye_temperature_from_the_elastic_constants_in_K": 510, "least_lattice_thermal_conductivity_at_300_K_by_Cahill's_model_in_W/(m_K)": 1.24, "lattice_thermal_conductivity_at_300_K_by_Slack's_formula_in_W/(m_K)": null}, "notes_on_the_results": {"notes": ["Sound, from the elastic constants by VASP's optB88-vdW: in a polycrystal 6.30 km/s lengthwise and 3.40 in shear, from a bulk modulus of 221 GPa, a shear modulus of 105 GPa and a density of 9.09 g/cm³. Its acoustic impedance is 57.3 MRayl.", "The three waves' speeds in km/s are 6.37, 3.27 and 3.24 along a; 6.74, 3.24 and 3.24 along c. Over all directions they range from 3.24 to 6.74.", "Debye temperature: 510 K, from a mean speed of 3.78 km/s, which is over the single crystal's directions and weights the slowest waves most.", "Cahill's model gives 1.24 W/(m K) at 300 K for the conductivity that its lattice would have as a glass, which is roughly the least that it could have.", "In optB88-vdW it is a metal, whose electrons carry and scatter heat, so Slack's estimate is left out."]}, "run_times": {"this_calculation": ["The learned potential PET-OMat, finite-difference Hessian to precondition DFT's relaxation, 5 runs (2 atoms): 1 to 7 s each on 4 vCPUs (AMD EPYC), summing to 17 s.", "VASP, optB88-vdW relaxation in a fixed cell for the elastic constants, 5 runs (2 atoms, 21,780 k-points, spin-polarised): from 2.4 min (1 step) to 69 min (3 steps) on 16 vCPUs (AMD EPYC), summing to 2.3 h.", "Together these used 37 vCPU-hours."]}}